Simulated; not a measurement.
{"formula": "CuAlO2", "space_group": "R-3m", "property": "point defect", "of": {"defect": "Al vacancy"}, "method": {"name": "r²SCAN supercell at one k-point, searched from several starting structures in PBEsol, corrected for its size, and set against HSE06's band edges", "program": "VASP 6.6.1, with our DFT code for the band edges and the permittivity, and pydefect 0.10.1 for the correction", "known_error": "This sort of defect wasn't checked systematically, but donors' levels deeper than 0.1 eV were 0.4 eV from measured ones on average, and anion vacancies' 0.6 eV; formation energies were 0.5 eV off for Schottky and Frenkel pairs, nearly all in halides, and a like calculation of neutral oxygen vacancies was 0.8 eV off."}, "notes": ["Charges from +1 to −3 were calculated, in a supercell of 80 atoms whose images lie 9.9 Å apart. There, at one mean-value k-point, away from Γ, VASP relaxed 23 defect structures with PBEsol, and then, with r²SCAN, the best at each charge that the defect held. A relaxation stops, often at its first step in the second functional, once it is predicted to gain under 4 meV more in the first or 8 meV in the second, and that gain is counted. One that runs out of steps may have up to 50 meV left. The size correction (after Kumagai and Oba) uses a static permittivity of 6.7 to 10.2 by axis.", "At a charge of −1 or above, the vacancy's holes can bond the anions around it in many ways. So further starting structures brought those anions together, or moved one towards the empty site. The most promising new structures, if any, were also relaxed in r²SCAN, and count where it finds them clearly lower. A still lower one isn't ruled out.", "The remaining notes are on the crystal's structure and ground state.", "r²SCAN puts Cu's and Ag's filled d levels too high, so such a compound's gap is typically 0.8 to 1.5 eV too narrow, and can close."], "caution": "Some of these results are doubtful; see the notes after them.", "values": {"host_band_gap_eV": 3.48, "stable_charges": [0, -1, -2, -3], "further_charges_may_be_stable": true, "transition_levels": [{"charges": "0/-1", "above_valence_band_eV": null, "below_conduction_band_eV": null}, {"charges": "-1/-2", "above_valence_band_eV": 0.54, "below_conduction_band_eV": 2.94}, {"charges": "-2/-3", "above_valence_band_eV": 0.92, "below_conduction_band_eV": 2.56}], "formation_energy_with_fermi_level_at_valence_band_top_eV": {"0": null, "-1": 5.44, "-2": 5.99, "-3": 6.91}, "formation_energy_with_fermi_level_in_mid_gap_eV": 1.68, "growth_for_these_energies": {"favours_the_defect": "most", "chemical_potentials_from_elements_at_0_K_eV": {"Al": -6.28}, "in_equilibrium_with": ["solid Al₂O₃ from the Materials Project", "solid CuO from the Materials Project"]}, "opposite_growth": {"chemical_potentials_from_elements_at_0_K_eV": {"Al": -5.64}, "in_equilibrium_with": ["elemental Cu", "solid Al₂O₃ from the Materials Project"], "adds_to_formation_energy_eV": 0.64}, "unpaired_electrons": {"-1": 2, "-2": 1, "-3": 0}}, "structure": {"cell": {"a": 2.845, "c": 16.943}, "sites": [["Cu", "3a", 0, 0, 0], ["Al", "3b", 0, 0, 0.5], ["O", "6c", 0, 0, 0.1098]], "relaxed_in": "r²SCAN", "starting_structure": "a calculated one from the Materials Project"}, "ground_state": {"method": "r²SCAN", "program": "our DFT code", "energy_above_hull_meV_per_atom": 0, "magnetic_order": "none"}, "notes_on_the_results": {"notes": ["Aligned by the mean electrostatic potential, HSE06's valence-band top lies 0.87 eV below r²SCAN's, and its conduction-band bottom 0.35 eV above r²SCAN's, whose gap is 2.26 eV with the supercell's settings. Unless it is said below, a deep level stays put while those edges move, so its depth changes by that edge's shift.", "The level (0/−1) isn't given: a further hole may well be held like the one before it, but this method can't show how deeply. It isn't known whether the defect can turn positive. At a charge of −1 and −2 the hole has a wide orbital made of the band's own states, so that hole's energy is counted from the valence-band top, and moves with it from r²SCAN to HSE06.", "At a charge of −3, its 6 nearest O (at first 1.90 Å away) move about 0.2 Å outwards. At a charge of −2, with one unpaired electron, its 6 nearest O (at first 1.90 Å away) move about 0.2 Å outwards. At a charge of −1, with two unpaired electrons, its 6 nearest O (at first 1.90 Å away) move about 0.2 Å outwards.", "The following capture's numbers are only for information, and aren't settled, since a carrier has a wide orbital, which so small a cell confines. At a charge of −2 the defect can capture an electron from the conduction-band bottom, which frees 2.56 eV. The atoms then move, by 0.3 amu^½ Å in mass-weighted distance, and give 0.15 eV to phonons, so the emission peaks at 2.42 eV. Of that relaxation, 0.13 eV is the correction for the cell's size, mostly for the ions' polarisation beyond it. The motion and its forces are only those within the cell. They relax too little within the cell for the phonons' energy to be told from noise, but by a classical estimate the band is 0.21 eV wide at half its height at 300 K. As it came, that energy is 65 meV, for a Huang–Rhys factor of 2.3, which is only for information. The two states' parabolas cross 9.9 eV up, which is the classical barrier to capture without light. Any error in HSE06's gap passes into these energies.", "With the Fermi level at the valence-band top, Cu on Al's site and a distant vacancy of Cu together cost 2.8 eV less, so there this vacancy may turn into such a pair.", "These numbers aren't settled, and are only for information. With the Fermi level at the valence-band top, the formation energy came out at 5.19 eV or less at a charge of 0. A bound isn't a run's energy, but that of the next charge with a weakly bound carrier added.", "O₂ is taken as no richer than at 1000 K and 1 bar, and all else is at 0 K. With the Fermi level less than 1.18 eV below the conduction-band bottom its energy is below zero, so it would form until it had pushed the Fermi level back.", "The size correction reaches 2.8 eV, so the energy at a charge of −2 and −3 is less sure. Each charge's spin was chosen at a k-point that splits degenerate levels, and in PBEsol unless another came close there, so a higher one may be the true one. HSE06 often makes so wide a gap too narrow, by a few tenths of an eV or, in the widest, by over 2 eV, so levels may lie further from one edge or both than is given, and one just inside the true gap may be missed. The edges' error also passes into the formation energies of charged states, and of those with a shallow or localised carrier."]}, "run_times": {"this_property": ["Our DFT code, r²SCAN single point (4 atoms, 256 k-points): 4 s on 4 vCPUs (Intel Xeon).", "Our DFT code, HSE06 single point with band energies (4 atoms, 256 k-points, bands at 5 k-points): 23 s on 16 vCPUs (AMD EPYC).", "Our DFT code, r²SCAN single point with band energies (4 atoms, 500 k-points, bands at 4 k-points): 5 s on 4 vCPUs (AMD EPYC).", "Our DFT code, r²SCAN DFPT Γ-point phonons, permittivity and Born charges with their ground state (4 atoms, 400 k-points, further k-points of its own for the field's response): 13 s on 4 vCPUs (AMD EPYC).", "pydefect, finite-size charge corrections, 31 runs: 1 to 3 s each on 4 vCPUs, summing to 65 s.", "Its runs, timed or not, include those on the perfect crystal, and any on an element, but not those behind its hull of competing phases."]}}